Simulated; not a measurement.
{"formula": "Nb4GaAl", "space_group": "P4/mcc", "property": "orbital make-up of the electronic states", "method": {"name": "r²SCAN, with Löwdin's projections of the states", "program": "our DFT code", "known_error": "In our tests on 61 crystals, our DFT code and VASP agreed within 0.05 eV on a centre and 1 point on a share nine times in ten, but another choice of orbitals often changes a share by 10 to 60% of itself, and typically moves a centre by 0.1 eV, or by 0.3 for an early metal's d and 0.7 for a metal's p."}, "notes": ["Our DFT code projects the states on free atoms' orbitals, made orthogonal by Löwdin's method, and our own script averages over energy, so counts and shares are approximate.", "A shell's centre is the mean energy of the middle 80% of its filled states, over all its element's atoms, and its marks are the means around their 10% and 90% points. Its count includes its share of the bonds, so a formally empty shell has one too.", "Energies are from the Fermi level, and states are counted down to −17 eV. A shell may have gaps between its marks, so its centre is a mean and needn't be a level. Weight in a distant band can pull a mark far out, and the centre too.", "Densities of states are of both spins, and are converged to about 5%, except beside narrow peaks and in dips. Those at the Fermi level are averaged over about 0.1 eV, so beside a steep edge they take in its tail.", "The rest of the states lies in shells that aren't named, such as most elements' outer s, or in no orbital, as between the atoms. Most metals' empty p shells aren't projected on, so their neighbours' counts and shares take in part of that weight."], "structure": {"cell": {"a": 6.305, "c": 5.195}, "sites": [["Nb", "8m", 0.1535, 0.3431, 0], ["Ga", "2a", 0, 0, 0.25], ["Al", "2c", 0.5, 0.5, 0.25]], "relaxed_in": "r²SCAN", "starting_structure": "a calculated one from the Alexandria database"}, "values": {"filled_shells": {"Nb 4d": {"electrons_per_atom": 4.2, "centre_eV": -1.88, "lower_mark_eV": -4.2, "upper_mark_eV": -0.6}, "Ga 4s": {"electrons_per_atom": 1.0, "centre_eV": -7.19, "lower_mark_eV": -9.1, "upper_mark_eV": -2.8}, "Ga 4p": {"electrons_per_atom": 2.3, "centre_eV": -2.92, "lower_mark_eV": -6.5, "upper_mark_eV": -1.1}, "Al 3p": {"electrons_per_atom": 2.3, "centre_eV": -2.71, "lower_mark_eV": -5.7, "upper_mark_eV": -1.1}}, "states_at_the_fermi_level_per_eV_per_atom": 0.59, "mean_states_per_eV_per_atom_in_ranges_from_the_fermi_level": {"−1.5 to 0 eV": 0.9, "−0.3 to 0 eV": 0.55, "0 to 0.3 eV": 0.7, "0 to 1.5 eV": 0.74}, "shares_at_the_fermi_level_percent": {"Nb 4d": 85, "Ga 4p": 3, "Al 3p": 3, "the rest": 8}, "states_at_the_fermi_level_per_eV_per_atom_of_its_element": {"Nb 4d": 0.75, "Ga 4s": 0.009, "Ga 4p": 0.12, "Al 3p": 0.12}}, "ground_state": {"method": "r²SCAN", "program": "our DFT code", "energy_above_hull_meV_per_atom": 85, "magnetic_order": "none"}, "notes_on_the_results": {"notes": ["Within 1.5 eV of the Fermi level the density of states, per eV and atom and averaged over about 0.1 eV, is highest (1.97) at −1.45 eV. It stays above half of that from −2.23 to −1.07 eV, which reaches beyond those 1.5 eV. Within 1.5 eV of the Fermi level it is lowest (0.51) at −0.40 eV."]}, "run_times": {"this_property": ["Our DFT code, r²SCAN single point with density of states (12 atoms, 252 k-points, 1,573-point k-mesh for the density of states): 30 s on 16 vCPUs (Intel Xeon)."]}}